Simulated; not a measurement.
{"formula": "Sc2PdCu", "space_group": "P4/mmm", "property": "surface energy and work function", "of": {"face": "(1 0 2)", "termination": "Sc2PdCu, with Sc2PdCu at 2.31 Å beneath it as cut"}, "method": {"name": "r²SCAN on a slab", "program": "dft", "known_error": "In our r²SCAN tests, work functions were 0.2 eV too low on average and up to 0.7 (37 faces of 16 crystals), and five elements' mean surface energies within 21% of measurement; compounds' are untested."}, "notes": ["The surface stress is rough: in our test on one face of a metal, it went from 0.8 to 1.9 N/m with the mesh and the thickness.", "The cut breaks 13.3 Sc–Cu (2.81 Å), 13.3 Sc–Pd (2.85 Å), 13.3 Sc–Sc (3.20 to 3.33 Å), 6.6 Pd–Cu (3.27 Å), 3.3 Cu–Cu (3.26 Å) and 3.3 Pd–Pd (3.26 Å) bonds per nm², for the two new faces together.", "The slab is bare and stoichiometric. A learned potential (PET-OMat) chose its cut and starting positions, from which r²SCAN relaxed it. A reconstruction may have been missed, and no other thickness was tried."], "values": {"surface_energy_J_per_m2": 1.34, "work_function_eV": 3.54, "tensile_surface_stress_averaged_over_directions_N_per_m": 1.3, "outer_atoms_move_out_from_slab_middle_A": {"Sc": 0.02, "Cu": -0.23, "Pd": -0.27}}, "structure": {"cell": {"a": 3.265, "c": 6.534}, "sites": [["Sc", "2g", 0, 0, 0.2548], ["Pd", "1c", 0.5, 0.5, 0], ["Cu", "1d", 0.5, 0.5, 0.5]], "relaxed_in": "r²SCAN", "starting_structure": "a calculated one from the Alexandria database", "slab": {"atoms": 28, "thickness_A": 16.2, "surface_cell": {"a": 3.26, "b": 9.24, "gamma": 90.0}}}, "ground_state": {"method": "r²SCAN", "program": "dft", "energy_above_hull_meV_per_atom": 2, "magnetic_order": "none"}, "run_times": {"this_property": ["The learned potential PET-OMat, first guess at the structure, which DFT may not use (4 atoms): 9 s on 4 vCPUs (AMD EPYC).", "The learned potential PET-OMat, screening and relaxations of candidate slabs, 4 runs (at most 112 atoms): from 22 s (1 face) to 2.0 min (14 faces) on 16 vCPUs (AMD EPYC), summing to 3.4 min.", "r²SCAN relaxation in a fixed cell, 4 runs (cell with vacuum, 4 steps): from 25 s (16 atoms, 72 k-points) to 78 s (40 atoms, 36 k-points) on 16 vCPUs (Intel Xeon), summing to 3.3 min.", "r²SCAN relaxation in a fixed cell, 2 runs (8 atoms, 144 k-points, cell with vacuum): 50 s (4 steps) and 57 s (5 steps) on 4 vCPUs (Intel Xeon).", "r²SCAN single point, 5 runs: from 11 s (8 atoms, 1,530 k-points) to 1.9 min (28 atoms, 102 k-points, cell with vacuum) on 16 vCPUs, summing to 5.2 min.", "r²SCAN single point, 6 runs: from 25 s (4 atoms, 2,890 k-points) to 59 s (8 atoms, 1,700 k-points) on 4 vCPUs (Intel Xeon), summing to 4.5 min.", "Together these used 3.6 vCPU-hours.", "These runs were for 6 cuts of its faces together."]}}